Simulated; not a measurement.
{"material": "amorphous As₂₂Te₆₆Se₁₂", "nominal_atomic_percent": {"As": 22.0, "Se": 12.0, "Te": 66.0}, "how_its_cells_were_made": "A learned potential (a NEP) cooled 6 melts of about 100 atoms (starting temperature 1200 K) at 0.7 K/ps, under 0.3 GPa, and another, PET-MAD, annealed them. VASP, in r²SCAN+rVV10 without spin, then relaxed each glass's atoms and volume at 0 K. The melts were cooled under a load, which was chosen to bring six trial glasses near their measured densities. So fast a quench leaves more disorder than a real glass has, and the composition may really crystallise or unmix.", "cell": "Number 6 of 6. One cell's values scatter about the glass's.", "atoms_in_the_cell": {"As": 22, "Se": 12, "Te": 66}, "structure": {"method": "A learned potential's quench, last relaxed in r²SCAN+rVV10 by our DFT code.", "cubic_cell_side_angstrom": 14.973, "positions_angstrom": {"As": [[10.71, 14.72, 4.08], [8.08, 13.7, 9.89], [7.39, 0.79, 8.72], [8.29, 8.74, 0.62], [8.92, 7.93, 4.81], [8.47, 10.9, 12.41], [13.06, 9.38, 8.03], [2.42, 12.3, 13.97], [6.81, 9.59, 3.74], [11.41, 10.49, 10.94], [1.08, 8.92, 3.0], [0.22, 9.49, 6.77], [0.62, 10.48, 11.75], [1.41, 7.04, 1.44], [11.37, 0.97, 13.73], [1.34, 5.12, 3.07], [4.42, 0.7, 10.09], [4.96, 12.39, 11.97], [1.47, 2.7, 11.09], [5.76, 5.96, 5.04], [12.29, 0.15, 2.17], [3.68, 1.91, 3.9]], "Se": [[10.57, 6.72, 6.24], [6.9, 12.42, 13.45], [2.02, 0.72, 9.78], [6.6, 10.28, 1.47], [9.69, 10.32, 14.41], [2.08, 9.96, 13.65], [4.52, 14.77, 12.34], [7.74, 6.2, 3.64], [9.61, 10.2, 9.11], [10.35, 12.43, 11.89], [1.27, 12.8, 11.88], [9.73, 1.49, 8.56]], "Te": [[8.98, 1.25, 12.63], [3.39, 11.78, 5.99], [0.05, 0.4, 14.25], [12.91, 2.0, 7.4], [1.13, 0.73, 6.6], [12.87, 14.35, 5.65], [9.8, 3.0, 10.66], [4.98, 8.26, 10.8], [1.8, 2.23, 0.46], [2.92, 10.5, 9.43], [5.81, 13.42, 3.0], [6.38, 8.36, 13.17], [9.92, 5.87, 12.79], [3.78, 5.54, 13.91], [13.42, 3.84, 0.05], [10.69, 3.15, 4.34], [7.8, 5.77, 9.01], [13.44, 11.63, 4.61], [7.17, 3.6, 1.49], [13.27, 6.62, 11.46], [5.06, 3.05, 11.22], [1.05, 4.42, 9.11], [6.36, 7.53, 7.07], [6.24, 1.61, 14.76], [7.41, 1.98, 3.85], [6.53, 3.36, 6.17], [13.21, 8.47, 14.33], [11.08, 2.24, 1.11], [13.34, 3.85, 4.42], [3.89, 14.76, 6.55], [10.38, 6.99, 10.29], [2.17, 12.79, 3.55], [13.27, 4.64, 9.19], [11.3, 13.69, 0.15], [0.53, 13.08, 0.79], [8.33, 13.85, 1.69], [2.93, 10.53, 2.0], [1.6, 8.1, 8.51], [3.73, 2.72, 6.47], [9.37, 12.46, 7.93], [11.54, 10.22, 6.03], [2.05, 6.17, 5.36], [7.18, 5.68, 13.05], [3.8, 4.27, 2.6], [10.05, 12.3, 3.21], [13.42, 10.97, 13.22], [13.84, 2.21, 11.49], [5.92, 12.26, 9.53], [13.74, 9.68, 1.99], [0.14, 5.11, 13.01], [13.26, 11.62, 9.4], [11.86, 5.94, 1.06], [9.69, 4.41, 6.78], [13.23, 6.55, 3.45], [13.33, 0.28, 9.61], [1.12, 1.2, 3.83], [3.97, 7.42, 1.04], [5.05, 4.73, 9.05], [10.2, 8.53, 2.5], [2.66, 6.98, 11.86], [6.66, 11.91, 5.12], [1.2, 12.05, 7.84], [7.14, 14.87, 6.3], [3.95, 0.51, 0.95], [4.59, 8.54, 4.58], [14.53, 6.7, 6.43]]}}, "density": {"method": "The volume that VASP's r²SCAN+rVV10 gave after the learned potential's quench.", "known_error": "It was about 4% under the measured density in 32 chalcogenide glasses and films.", "g_per_cm3": 5.45}, "thermal_conductivity": {"method": "Calculated by the harmonic theory of Allen and Feldman, in r²SCAN+rVV10 without spin, by our plane-wave PAW DFT code. That relaxed the cell's atoms again at its volume, to 0.003 eV/Å, and found its force constants by perturbation theory, at 300 eV and Γ. They were interpolated to 4×4×4 wavevectors. The long-ranged forces of the Born charges are left out in this cell, where the filled and empty levels at that k-point, which may be a defect's, lie within 0.5 eV, and the levels there are smeared by 0.05 eV. A mode's diffusivity sums its couplings to the others by the heat flux, and we gave that sum's delta function a Gaussian's standard deviation of 0.28 meV, which is four spacings of the lower half of the modes. The modes have Bose–Einstein statistics, and the structure is frozen at every temperature. Anharmonicity, the long free paths of sound waves, any electrons' heat and a film's interfaces are left out.", "known_error": "It usually reads low, and it failed its check on changes. For about 35 chalcogenide glasses and films at room temperature, it gave a median of about 0.75 of the measured value, and 0.6 to 1.15 for eight in ten. Most bulk selenides read about 0.7, as did Ge₂Sb₂Te₅, the best-measured film, while one laboratory's films and two Te-rich glasses mostly read high. It followed the changes among bulk Ge–Ga–Se glasses, but among like tellurides it did worse than assuming none. Other temperatures are unchecked, and many such glasses soften or crystallise below 600 K.", "cautions": ["Some of these results are doubtful; see the notes after them."], "at_300_k_w_per_m_k": 0.153, "along_x_y_and_z_at_300_k_w_per_m_k": [0.146, 0.154, 0.159], "by_temperature_w_per_m_k": {"100 K": 0.146, "150 K": 0.15, "200 K": 0.152, "250 K": 0.153, "300 K": 0.153, "400 K": 0.154, "500 K": 0.154, "600 K": 0.154}, "notes_on_the_results": {"cautions": ["In this cell, some interpolated modes away from Γ are imaginary, and are left out."]}}, "run_times": ["r²SCAN+rVV10 relaxation, perturbation theory and Allen–Feldman sums in our DFT code (100 atoms): 3,355 s on 16 vCPUs (AMD EPYC)."]}